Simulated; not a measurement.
{"material": "amorphous Sn₅₀Ge₂₈W₁₇Al₅ oxide", "nominal_atomic_percent": {"Al": 1.59, "Ge": 8.9, "O": 68.2, "Sn": 15.9, "W": 5.41}, "how_its_cells_were_made": "The learned potential PET-MAD-S 1.6 cooled 6 melts of about 100 atoms (starting temperature 3400 to 3800 K) at 75 to 83 K/ps, with its pressure corrected to DFT's, to 45% of their starting temperature, and then to 300 K in a few ps. VASP, in r²SCAN+rVV10 without spin, then relaxed each glass's atoms and volume at 0 K. Springs kept the hot anions from pairing. So fast a quench leaves more disorder than a real glass has, and the composition may really crystallise or unmix.", "cell": "Number 5 of 5. One cell's values scatter about the glass's.", "atoms_in_the_cell": {"Al": 2, "Ge": 9, "O": 68, "Sn": 16, "W": 5}, "structure": {"method": "A learned potential's quench, last relaxed in r²SCAN+rVV10 by our DFT code.", "cubic_cell_side_angstrom": 10.966, "positions_angstrom": {"Al": [[7.81, 10.07, 6.9], [5.19, 5.96, 7.28]], "Ge": [[1.38, 5.21, 4.56], [6.23, 10.38, 1.85], [3.65, 0.03, 0.47], [2.17, 6.01, 8.57], [5.4, 7.29, 1.91], [8.03, 3.19, 8.93], [6.35, 8.05, 9.31], [9.6, 0.99, 4.91], [6.81, 3.46, 5.91]], "O": [[0.8, 2.79, 10.27], [3.36, 9.79, 1.62], [6.07, 7.37, 3.49], [5.68, 10.47, 3.58], [4.65, 2.22, 2.52], [1.4, 9.46, 6.51], [9.91, 0.16, 3.39], [1.16, 3.7, 5.43], [7.82, 0.14, 1.59], [3.99, 1.11, 7.36], [0.21, 8.68, 9.02], [1.68, 2.53, 7.51], [1.86, 5.8, 10.31], [7.62, 4.7, 4.94], [7.62, 2.76, 7.28], [9.7, 5.07, 6.4], [3.02, 0.3, 4.35], [9.18, 8.71, 2.36], [3.41, 8.59, 4.32], [7.02, 8.78, 5.99], [0.66, 9.92, 1.75], [8.78, 5.76, 2.24], [8.7, 2.53, 2.75], [2.44, 1.34, 0.53], [5.99, 5.85, 1.08], [2.55, 5.25, 3.33], [0.92, 7.18, 1.66], [5.32, 0.45, 0.73], [6.41, 0.04, 7.64], [7.77, 1.78, 9.93], [3.79, 2.95, 9.22], [0.69, 4.37, 1.24], [1.01, 2.26, 3.19], [4.28, 9.47, 6.77], [7.71, 8.97, 8.56], [10.17, 1.15, 0.89], [8.24, 0.24, 5.61], [0.88, 0.37, 8.83], [9.01, 7.21, 4.72], [6.03, 8.78, 1.18], [2.47, 7.63, 8.09], [3.47, 5.2, 7.7], [9.78, 6.3, 10.44], [9.25, 3.85, 0.24], [6.77, 3.49, 1.1], [7.36, 4.71, 9.46], [3.7, 4.33, 0.97], [10.74, 5.31, 3.81], [0.68, 5.06, 8.27], [0.2, 0.85, 5.86], [6.37, 2.13, 4.89], [3.46, 0.05, 9.62], [4.54, 7.02, 6.01], [5.41, 4.2, 6.71], [9.55, 10.19, 7.46], [1.52, 6.3, 5.88], [9.54, 9.64, 10.93], [5.23, 9.4, 9.49], [7.53, 7.39, 10.49], [5.31, 6.8, 8.82], [0.73, 8.18, 4.01], [3.61, 7.21, 1.75], [3.54, 2.7, 5.29], [5.32, 4.69, 3.41], [9.43, 7.4, 7.6], [9.63, 2.78, 5.2], [9.81, 3.36, 8.66], [6.99, 6.19, 6.93]], "Sn": [[4.74, 1.26, 4.29], [10.91, 4.63, 10.2], [0.81, 2.33, 1.29], [7.9, 5.45, 0.32], [10.23, 7.16, 3.02], [5.43, 8.52, 4.91], [2.66, 7.9, 6.1], [8.3, 2.08, 0.85], [2.13, 8.62, 2.65], [2.25, 5.67, 1.37], [3.69, 3.21, 7.25], [9.05, 4.18, 3.64], [9.29, 8.11, 9.63], [2.24, 1.77, 9.38], [10.86, 3.52, 6.98], [1.75, 1.73, 4.91]], "W": [[5.16, 3.86, 1.93], [9.89, 10.26, 1.69], [0.3, 10.0, 7.82], [4.76, 10.58, 8.07], [8.63, 6.49, 6.31]]}}, "density": {"method": "The volume that VASP's r²SCAN+rVV10 gave after the learned potential's quench.", "known_error": "It was 4% from the measured density (root mean square) in 45 oxide glasses and dense films.", "g_per_cm3": 5.81}, "thermal_conductivity": {"method": "Calculated by the harmonic theory of Allen and Feldman, in r²SCAN+rVV10 without spin, by our plane-wave PAW DFT code. That relaxed the cell's atoms again at its volume, to 0.003 eV/Å, and found its force constants by perturbation theory, at 500 eV and Γ. They were interpolated to 4×4×4 wavevectors, with the long-ranged forces of the Born charges. A mode's diffusivity sums its couplings to the others by the heat flux, and we gave that sum's delta function a Gaussian's standard deviation of 1.1 meV, which is four spacings of the lower half of the modes. The modes have Bose–Einstein statistics, and the structure is frozen at every temperature. Anharmonicity, the long free paths of sound waves, any electrons' heat and a film's interfaces are left out.", "known_error": "It usually reads low, and it failed its check on films. For about 55 bulk oxide glasses at room temperature, it gave a median 0.8 of the measured value, and 0.65 to 1.1 for eight in ten. About a quarter of those were measured as diffusivities, which we multiplied by our own heat capacities. For 19 oxide and nitride films the median was 0.8 too, but that range was 0.5 to 1.6, and it predicted the changes between one laboratory's films no better than assuming none. In–Zn and In–Ga–Zn oxides read 0.45 to 0.75, and no oxide of Hf or Zr could be checked. Other temperatures are nearly unchecked, and the cold values can be much lower still, as Si₃N₄'s was at 100 K.", "at_300_k_w_per_m_k": 0.662, "along_x_y_and_z_at_300_k_w_per_m_k": [0.651, 0.659, 0.675], "by_temperature_w_per_m_k": {"100 K": 0.374, "150 K": 0.492, "200 K": 0.569, "250 K": 0.623, "300 K": 0.662, "400 K": 0.712, "500 K": 0.741, "600 K": 0.759}}, "dielectric_response": {"method": "Perturbation theory in r²SCAN+rVV10 by our DFT code, on a shifted 2×2×2 mesh, with the ions' part from the harmonic modes at Γ. One soft mode can dominate that part in a cell.", "known_error": "These weren't themselves checked against measurements. In 356 oxide cells both constants were a median 2% above those of a method in VASP, whose static constant erred by about 25% against measured oxides. That one was 1.6 to 1.8 times too high for five of nine films with much La or Zr, and only 0.4 to 0.6 of the four highest measured constants, those of Nb₂O₅, SrTa₂O₆, LaLuO₃ and a bismuth borate.", "electronic_dielectric_constant": 3.77, "static_dielectric_constant": 11.4, "mean_born_charges_e": {"Al": 3.43, "Ge": 3.56, "O": -1.95, "Sn": 4.23, "W": 5.23}}, "notes_on_the_results": {"remarks": ["One melt gave no relaxation. The relaxation stalled."]}, "run_times": ["r²SCAN+rVV10 relaxation, perturbation theory with a field and Allen–Feldman sums in our DFT code (100 atoms): 448 s on 16 vCPUs (AMD EPYC)."]}